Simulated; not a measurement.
{"formula": "K3Ag(SO4)2", "space_group": "P-3m1", "property": "orbital make-up of the electronic states", "method": {"name": "r²SCAN, with Löwdin's projections of the states", "program": "our DFT code", "known_error": "In our tests on 61 crystals, our DFT code and VASP agreed within 0.05 eV on a centre and 1 point on a share nine times in ten, but another choice of orbitals often changes a share by 10 to 60% of itself, and typically moves a centre by 0.1 eV, or by 0.3 for an early metal's d and 0.7 for a metal's p."}, "notes": ["Our DFT code projects the states on free atoms' orbitals, made orthogonal by Löwdin's method, and our own script averages over energy, so counts and shares are approximate.", "A shell's centre is the mean energy of the middle 80% of its filled states, over all its element's atoms, and its marks are the means around their 10% and 90% points. Its count includes its share of the bonds, so a formally empty shell has one too.", "What a shell has below the lowest energy that is counted, as in the 2s bands of N, O and F, is left out, so its count can be short.", "Energies are from the valence-band top, and states are counted down to −12 eV, or −17 for K 3p. A shell may have gaps between its marks, so its centre is a mean and needn't be a level. Weight in a distant band can pull a mark far out, and the centre too.", "The shares of the highest filled and the lowest empty state are means over any states that are degenerate with them. Those within 0.3 eV can differ, since a flatter band nearby can outweigh that state.", "The remaining notes are on the crystal's structure and ground state.", "r²SCAN puts Cu's and Ag's filled d levels too high, so such a compound's gap is typically 0.8 to 1.5 eV too narrow, and can close."], "caution": "Some of these results are doubtful; see the notes after them.", "values": {"filled_shells": {"K 3p": {"electrons_per_atom": 6.0, "centre_eV": -11.67, "lower_mark_eV": -11.8, "upper_mark_eV": -11.5}, "Ag 4d": {"electrons_per_atom": 9.9, "centre_eV": -0.97, "lower_mark_eV": -2.5, "upper_mark_eV": -0.1}, "S 3p": {"electrons_per_atom": 1.2, "centre_eV": -6.32, "lower_mark_eV": -6.8, "upper_mark_eV": -4.1}, "O 2p": {"electrons_per_atom": 5.0, "centre_eV": -3.05, "lower_mark_eV": -7.0, "upper_mark_eV": -0.6}}, "shares_within_0.3_eV_of_the_valence_band_top_percent": {"Ag 4d": 57, "O 2p": 39, "the rest": 3}, "shares_within_0.3_eV_of_the_conduction_band_bottom_percent": {"O 2p": 6, "the rest": 94}, "shares_of_the_highest_filled_state_percent": {"Ag 4d": 52, "O 2p": 45, "the rest": 3}, "shares_of_the_lowest_empty_state_percent": {"O 2p": 4, "the rest": 96}}, "structure": {"cell": {"a": 5.709, "c": 7.393}, "sites": [["K", "1a", 0, 0, 0], ["K", "2d", "1/3", "2/3", 0.3297], ["Ag", "1b", 0, 0, 0.5], ["S", "2d", "1/3", "2/3", 0.7803], ["O", "2d", "1/3", "2/3", 0.978], ["O", "6i", 0.192, 0.808, 0.7094]], "relaxed_in": "r²SCAN", "starting_structure": "a calculated one, made by putting other elements into a structure from the Materials Project or the Crystallography Open Database and relaxing it with the learned potential PET-OMat"}, "ground_state": {"method": "r²SCAN", "program": "our DFT code", "energy_above_hull_meV_per_atom": 19, "magnetic_order": "none"}, "notes_on_the_results": {"notes": ["The highest energy at which K 3p holds most of the states is −11.47 eV, and the next band begins 2.00 eV above that.", "The rest of the states lies in shells that aren't named, such as most elements' outer s, or in no orbital, as between the atoms. At the conduction-band bottom it is so large that the named shells are a poor description. Most metals' empty p shells aren't projected on, so their neighbours' counts and shares take in part of that weight."]}, "run_times": {"this_property": ["Our DFT code, r²SCAN single point with density of states (14 atoms, 100 k-points, 968-point k-mesh for the density of states): 13 s on 16 vCPUs (Intel Xeon)."]}}